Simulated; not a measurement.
{"formula": "LaScCu2Si2", "space_group": "P-3m1", "property": "surface energy and work function", "of": {"face": "(1 0 -1 0)", "termination": "half a plane of LaSc, with CuSi at 1.20 Å beneath it as cut"}, "method": {"name": "r²SCAN on a slab", "program": "dft", "known_error": "In our r²SCAN tests, work functions were 0.2 eV too low on average and up to 0.7 (37 faces of 16 crystals), and five elements' mean surface energies within 21% of measurement; compounds' are untested."}, "notes": ["The surface stress is rough: in our test on one face of a metal, it went from 0.8 to 1.9 N/m with the mesh and the thickness.", "The cut leaves half of one plane on each side, and a face that ends in a whole plane can have very different values.", "The slab is bare and stoichiometric. A learned potential (PET-OMat) chose its cut and starting positions, from which r²SCAN relaxed it. A reconstruction may have been missed, and no other thickness was tried."], "caution": "Some of these results are doubtful; see the notes after them.", "structure": {"cell": {"a": 4.153, "c": 7.378}, "sites": [["La", "1a", 0, 0, 0], ["Sc", "1b", 0, 0, 0.5], ["Cu", "2d", "1/3", "2/3", 0.3136], ["Si", "2d", "1/3", "2/3", 0.7158]], "relaxed_in": "r²SCAN", "starting_structure": "a calculated one from the Alexandria database", "slab": {"atoms": 48, "thickness_A": 14.4, "surface_cell": {"a": 7.38, "b": 8.31, "gamma": 90.0}}}, "values": {"surface_energy_J_per_m2": 1.88, "work_function_eV": 2.61, "tensile_surface_stress_averaged_over_directions_N_per_m": 0.5, "outer_atoms_move_out_from_slab_middle_A": {"La": -0.22, "Sc": -0.17}}, "ground_state": {"method": "r²SCAN", "program": "dft", "energy_above_hull_meV_per_atom": 0, "magnetic_order": "none"}, "notes_on_the_results": {"notes": ["Those differ slightly, which adds to the error of any difference between the runs, and can by itself fail a check.", "The cut breaks 9.8 La–Cu (3.33 Å), 9.8 La–Si (3.19 Å), 9.8 Sc–Cu (2.76 Å), 9.8 Sc–Si (2.88 Å) and 6.5 Cu–Si (2.41 Å) bonds per nm², for the two new faces together.", "Another cut of this face gives 1.76 J/m²."]}, "run_times": {"this_property": ["The learned potential PET-OMat, first guess at the structure, which DFT may not use (6 atoms): 7 s on 4 vCPUs (AMD EPYC).", "The learned potential PET-OMat, screening and relaxations of candidate slabs, 3 runs (at most 112 atoms): from 21 s (1 face) to 2.8 min (12 faces) on 16 vCPUs, summing to 3.8 min.", "r²SCAN relaxation in a fixed cell, 3 runs (cell with vacuum, 5 steps): from 45 s (12 atoms, 81 k-points) to 3.0 min (30 atoms, 36 k-points) on 4 vCPUs, summing to 5.4 min.", "r²SCAN relaxation in a fixed cell, 2 runs (cell with vacuum): 34 s (24 atoms, 45 k-points, 5 steps) and 1.8 min (48 atoms, 25 k-points, 6 steps) on 16 vCPUs (Intel Xeon).", "r²SCAN single point, 6 runs: from 10 s (6 atoms, 1,764 k-points) to 6.0 min (30 atoms, 84 k-points, cell with vacuum) on 4 vCPUs, summing to 16 min.", "r²SCAN single point, 3 runs: from 29 s (12 atoms, 1,064 k-points) to 50 s (24 atoms, 112 k-points, cell with vacuum) on 16 vCPUs, summing to 2.1 min.", "r²SCAN single point (24 atoms, 112 k-points, cell with vacuum): 7.7 min on 4 vCPUs (Intel Xeon 6975P-C).", "Together these used 4.1 vCPU-hours.", "These runs were for 5 cuts of its faces together."]}}